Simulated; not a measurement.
{"step": "SiH4* → SiH3* + H*", "covered_by": "Si*, 24 in the cell, or 17.7 a nm²", "face": "Mo₃Si(110)", "about": "Part of a network of reactions for the thermal atomic layer deposition of Mo3Si on itself. The slab was cut from the crystal at rev-vdW-DF2's lattice (a = 4.891 Å), and is 6.7 Å thick, with its lowest 44% of atoms held and Si outermost. In rev-vdW-DF2 it had the lowest surface energy of 15 endings of 5 low-index faces that aren't polar, each in its smallest cell, at chemical potentials midway between those of the film's equilibria with its two neighbouring solids. In rev-vdW-DF2's tests of this slab with Cl, CO and an adatom, a finer k-mesh than the energies' moved an energy of adsorption by up to 0.008 eV (0.5%), a wider cell (where the site was the same) by 0.005 eV (0.3%), and more held layers by 0.05 eV (3.1%), where the percentages are of those energies' mean size.", "method": "Plane-wave PAW DFT in our DFT code. rev-vdW-DF2 made the structures and vibrations, from starts that learned potentials proposed, and r²SCAN+rVV10, optB88-vdW and RPBE are single points on those structures. optB88-vdW is close kin to rev-vdW-DF2, so their agreement shows little. RPBE has no dispersion, so it binds large fragments too weakly, to the slab and to each other. A star marks what is adsorbed. Energies are electronic, with no zero-point energy unless they say so. PET-MAD ran with D3 dispersion. The slab is Mo48Si24, with its lowest 32 atoms held, in a cell of 1.35 nm² by 27.5 Å, with a dipole correction. Its k-mesh is 2×2 shifted for structures and 3×3 shifted for energies, which are extrapolated from a Gaussian smearing of 0.2 eV. Each energy had a search for lower electronic states. rev-vdW-DF2's also tested for a magnet, and the other methods have spin only where it found one. In a bond or a structure the slab's atoms are marked (s) and the layer's (l), and z is from the slab's highest atom under the layer alone. Atoms count as bonded within 1.22 times the sum of their covalent radii plus 0.1 Å, and hollows of different stacking aren't told apart. Wavenumbers are with the slab held still, so by the reduced mass the stretch of a bond to one of its atoms is too low, by up to about half where that atom is much the lighter. The layer is held still too, so the stretch of a heavy atom's bond to one of its light atoms can be several times too low. The layer serves as the surface. Its atoms stay near their places in the lowest arrangement found in which all touch the slab, and none of the slab's moves by over about 1.8 Å. Each energy is taken against that layer alone. Whatever the equation names is added to the whole layer. Whether such a layer would form, or last at a process's temperature, isn't tested here. Each reactant and product is at its lowest found, in a cell of its own with the whole layer. But SiH4* was sought by landing the free molecule, so a lower form may lie behind a barrier. A path may pass through such a form, and the values still count from the given one.", "the_layer_alone_in_rev-vdW-DF2": {"copies_by_their_bonds": {"Si to 1 Si": 7, "Si to 3 Mo and 2 Si": 5, "Si to 2 Mo and 2 Si": 4, "Si to 1 Mo": 3, "Si to 2 Mo and 1 Si": 2, "Si to 3 Mo and 1 Si": 2, "Si to 3 Mo and 3 Si": 1}, "contacts_of_bonding_length_between_copies": {"Si–Si": 40}}, "search": "The learned potential PET-MAD began 18 scans and 40 guesses with the bonds half made, and refined the lowest. DFT tried 3 of its lowest paths, and a lower one may exist. Moves between sites are taken to be faster than the step.", "known_errors": ["Against 15 barriers of small molecules on Ru, Rh, Ir and NiAl, derived from measurements (three are those of functionals that match molecular beams, one of them RPBE), the mean absolute error was 0.41 eV (46% of the mean size) in rev-vdW-DF2, 0.50 (55%) in r²SCAN+rVV10, 0.35 (39%) in optB88-vdW and 0.16 (18%) in RPBE. On average rev-vdW-DF2 put the 7 from the gas 0.56 eV (77%) too low, the 5 splittings on the surface 0.29 eV (31%) too low and the 3 recombinations 0.28 eV (22%) too high. In rev-vdW-DF2, 29 differences between them of over 0.2 eV (0.87 on average) were 58% off, and 86% had the right sign. So rev-vdW-DF2 missed our pass mark (0.2 eV and 25%, with differences under 50% off and 85% right in sign). RPBE met it. Trends between faces are barely tested. No measured case had a halogen, a precursor or a large ligand, or was on Mo or a silicide.", "That check is of clean faces. Among spectators only two values were checked, water's binding among O on Ru and CO's barrier to burning among O on Rh (with 0.44 of a layer, against the measured 0.5), and the mean absolute error was 0.18 eV (20% of the mean size) in rev-vdW-DF2, 0.33 (37%) in r²SCAN+rVV10, 0.18 (21%) in optB88-vdW and 0.27 (30%) in RPBE. These are too few for a pass.", "A lower arrangement may exist. A fragment that is no step's reactant has seldom had such a start.", "Of 161 random states and tops on covered faces, a search twice as long from another seed found one lower by over 0.1 eV for 29 (18%), by 1.12 eV at most, and only a higher one for 25. It found one for 1 of the 2 that had none.", "In 14 random cases with no spin in the narrower cells, VASP's r²SCAN+rVV10 gave the saddles' heights over their two ends within 0.008 eV of this program's on average (1.0% of their mean size), and 0.04 eV at worst."], "outcome": "The top is a saddle that was converged on DFT's forces, with a negative curvature along its mode. DFT relaxations from its two sides gave the structures before and after it. Those could stop at 0.05 eV/Å, so either may be a shelf and no true minimum.", "top_above_the_reactants_eV": {"covered": {"rev-vdW-DF2": 0.73, "r²SCAN+rVV10": 0.8, "optB88-vdW": 0.8, "RPBE": 0.87, "range": "0.14 eV, 18% of their mean size (0.07 eV without RPBE)"}, "clean": {"rev-vdW-DF2": 0.2, "r²SCAN+rVV10": 0.23, "optB88-vdW": 0.21, "RPBE": 0.2}}, "top_above_the_free_molecule_eV": {"covered": {"rev-vdW-DF2": 0.39, "r²SCAN+rVV10": 0.48, "optB88-vdW": 0.41, "RPBE": 1.05, "range": "0.66 eV, 113% of their mean size (0.09 eV without RPBE)", "signs": "agree"}, "clean": {"rev-vdW-DF2": -1.19, "r²SCAN+rVV10": -1.29, "optB88-vdW": -1.05, "RPBE": -0.63}}, "top_above_the_products_eV": {"covered": {"rev-vdW-DF2": 1.29, "r²SCAN+rVV10": 1.62, "optB88-vdW": 1.33, "RPBE": 1.52, "range": "0.33 eV, 23% of their mean size (0.33 eV without RPBE)"}, "clean": {"rev-vdW-DF2": 0.07, "r²SCAN+rVV10": 0.17, "optB88-vdW": -0.04, "RPBE": -0.03}}, "reaction_energy_eV": {"covered": {"rev-vdW-DF2": -0.56, "r²SCAN+rVV10": -0.82, "optB88-vdW": -0.53, "RPBE": -0.65, "range": "0.29 eV, 45% of their mean size (0.29 eV without RPBE)", "signs": "agree"}, "clean": {"rev-vdW-DF2": 0.13, "r²SCAN+rVV10": 0.06, "optB88-vdW": 0.25, "RPBE": 0.23}}, "rise_of_the_top_from_the_clean_face_eV": {"rev-vdW-DF2": 1.58, "r²SCAN+rVV10": 1.76, "optB88-vdW": 1.46, "RPBE": 1.68, "range": "0.30 eV, 19% of their mean size (0.30 eV without RPBE)", "signs": "agree"}, "rates": {"about": "By transition-state theory, at kT/h over the highest in free energy of the top and the two sides, with no tunnelling, diffusion or count of equivalent paths. Where two fragments meet, a constant is per site, and is to be multiplied by both coverages. The adsorbate's atoms vibrate harmonically on a rigid slab, with imaginary modes and those under 50 cm⁻¹ raised to that, which understates the entropy of what is loosely bound. They leave out the layer's own vibrations and the entropy of its arrangements.", "°C": [200, 300, 400], "forward": {"rev-vdW-DF2_zero_point_change_to_the_top_eV": -0.05, "rev-vdW-DF2_prefactor_over_the_top_at_300_°C_per_s": "6.5e+10", "log10_rate_constant_per_s": {"rev-vdW-DF2": [3.6, 4.8, 5.7], "r²SCAN+rVV10": [2.9, 4.2, 5.2], "optB88-vdW": [2.8, 4.2, 5.2], "RPBE": [2.1, 3.6, 4.6], "range": [1.5, 1.2, 1.1], "range_without_RPBE": [0.8, 0.6, 0.5]}}, "backward": {"rev-vdW-DF2_zero_point_change_to_the_top_eV": -0.05, "rev-vdW-DF2_prefactor_over_the_top_at_300_°C_per_s": "1.7e+12", "log10_rate_constant_per_s": {"rev-vdW-DF2": [-1.0, 1.3, 2.9], "r²SCAN+rVV10": [-4.5, -1.6, 0.5], "optB88-vdW": [-1.5, 0.9, 2.6], "RPBE": [-3.5, -0.7, 1.2], "range": [3.5, 2.9, 2.4], "range_without_RPBE": [3.5, 2.9, 2.4]}}, "from_the_gas": {"about": "Of an ideal gas that is trapped at every collision, and then either leaves or takes this step, on 15 sites a nm².", "collisions_per_site_and_s_at_10_Pa": [14000.0, 13000.0, 12000.0], "log10_chance_per_collision": {"rev-vdW-DF2": [-7.0, -6.2, -5.6], "r²SCAN+rVV10": [-7.9, -7.0, -6.3], "optB88-vdW": [-7.2, -6.4, -5.8], "RPBE": [-14.0, -12.0, -10.6], "range": [7.0, 5.8, 5.0], "range_without_RPBE": [0.9, 0.8, 0.7]}}}, "in_rev-vdW-DF2": {"apart": {"SiH4*": "no bond to the slab", "H*": "H to 1 Si", "SiH3*": "Si to 1 Si"}, "along_the_path": {"before": {"eV_against_the_top_on_the_structures_mesh": -0.66, "parting_Si1–H3_Å": 1.5, "bonded": "no bond to the slab"}, "top": {"eV_against_the_top_on_the_structures_mesh": 0.0, "parting_Si1–H3_Å": 1.89, "bonded": "Si to 1 Si; H to 1 Si"}, "after": {"eV_against_the_top_on_the_structures_mesh": -0.2, "parting_Si1–H3_Å": 2.69, "bonded": "Si to 1 Si; H to 1 Si"}}, "at_the_top": {"bonds_to_the_slab_Å": {"Si1–Si(l)": [2.54], "H3–Si(l)": [1.6]}, "own_bonds_Å": {"Si1–H2": 1.51, "Si1–H3": 1.89, "Si1–H4": 1.5, "Si1–H5": 1.5}, "bader_charge_e": -0.46, "bader_charges_e": {"Si1": 2.01, "H2": -0.64, "H3": -0.55, "H4": -0.65, "H5": -0.64}, "work_function_eV": {"the_layer_alone": 4.65, "with_it": 4.69}, "wavenumbers_cm-1": "23 97 187 291 335 427 557 637 829 880 909 1453 2029 2076 2114", "structure_Å": "Si1 0.00 0.00 3.61; H2 0.12 1.47 3.92; H3 -0.25 -1.58 2.61; H4 1.34 -0.60 3.93; H5 -1.02 -0.55 4.57; Si(l) -0.29 0.43 1.12; Si(l) -0.89 -2.68 1.64"}}, "notes": ["SiH4* is bound differently on the clean face (Si to 2 Mo and 2 Si; H to 1 Mo (×2)), so the two faces' values are of unlike states.", "SiH4* is taken as it lands from the gas, with no full bond from its Si to the slab. A form with one may be much lower, and may be the one in which it lands on another face.", "Where a top lies below the reactants or the products, the barrier is only the rise to the higher of those.", "In RPBE the reactant lies above the free molecule at this structure, so barriers and rates from that state mean little there."], "doubts": ["Some of these results are doubtful; see the notes after them."], "notes_on_the_results": {"doubts": ["H* moves an atom of the slab or the layer by 1.45 Å, so it doesn't simply lie on the face as that was cut.", "On a rigid slab the saddle has no imaginary mode, so its lowest one is left out of the rates."]}, "run_times": ["a search for a fragment's layers with the learned potential PET-MAD (104 atoms): 2,033 s on 16 vCPUs (AMD EPYC).", "anneals by molecular dynamics, and relaxations with a learned potential, and not DFT (96 atoms): 96 s on one shared H100.", "relaxations with a learned potential, and not DFT (96 atoms): 3 s on one shared H100.", "rev-vdW-DF2 relaxation of a slab in our DFT code, 5 runs (96 atoms): 106 to 278 s each on 16 vCPUs (AMD EPYC, Intel Xeon).", "rev-vdW-DF2 single point on a slab in our DFT code, with a search for lower electronic states, 4 runs (96 to 101 atoms): 53 to 667 s each on 16 vCPUs (AMD EPYC).", "a search for a fragment's poses with the learned potential PET-MAD (101 atoms): 252 s on 16 vCPUs (AMD EPYC).", "a search for a step's saddles with the learned potential PET-MAD (101 atoms): 1,265 s on 16 vCPUs (AMD EPYC).", "rev-vdW-DF2 search for a saddle and its ends in our DFT code, with the learned potential PET-MAD choosing the steps (101 atoms): 1,612 s on 16 vCPUs (Intel Xeon).", "r²SCAN+rVV10 single point on a slab in our DFT code, with a search for lower electronic states, 2 runs (96 to 101 atoms): 182 to 194 s each on 16 vCPUs (AMD EPYC).", "optB88-vdW single point on a slab in our DFT code, with a search for lower electronic states, 2 runs (96 to 101 atoms): 84 to 99 s each on 16 vCPUs (Intel Xeon).", "RPBE single point on a slab in our DFT code, with a search for lower electronic states, 2 runs (96 to 101 atoms): 51 to 76 s each on 16 vCPUs (AMD EPYC, Intel Xeon).", "rev-vdW-DF2 force constants of an adsorbate by finite differences in our DFT code (101 atoms): 1,331 s on 16 vCPUs (Intel Xeon)."]}